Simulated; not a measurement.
{"material": "amorphous Lu₀.₇Al₀.₃O₁.₅ on GaN", "family": "amorphous insulators on GaN and silicon carbide", "design": {"channel": "GaN", "host": "Lu", "guest": "Al", "share": 0.3, "nitrogen": 0}, "what": "one periodic stack of amorphous Lu₀.₇Al₀.₃O₁.₅ and GaN(0001), with two interfaces", "formula": "Al13Ga120Lu31H18N120O75", "method": "Quenched from the melt with the learned potential PET-MAD, and partly relaxed in r²SCAN with the channel's inner planes held. The barriers use this stack's line-up, HSE06 edges for the channel, and dielectric-dependent PBE0 edges for the vibrating glass. The channel is two mirrored halves, whose backs are capped with hydrogen and face each other across a gap.", "check_against_measurements": {"summary": "Barriers for holes were compared with 18 photoemission values from three groups, mostly of simple oxides on GaN. A change of insulator within one group's values was 0.63 eV off, against 1.03 eV for predicting no change, but among the metal oxides alone it was hardly better than predicting no change. Barriers for electrons failed the same check (1.6 eV off, no better than no change), and oxynitrides, the interface's own dipole and the other properties are unchecked.", "properties": {"barrier for holes": {"bar": "missed, with an error in a change of 0.63 eV, where 0.5 was allowed and predicting no change gives 1.03", "least_change_taken_as_resolved": "0.65 eV"}}, "failed": {"barrier for electrons": "an error in a change of 1.63 eV, against a bar of 0.50 and 1.60 for predicting no change"}}, "known_limit": "Against 12 measured cases on GaN and SiC, ten of this method's conduction edges were within about 0.8 eV, as often high as low. MgO's was about 3 eV too low, and that of an oxide of Al and Ti 1.5 eV too high. So a change in the barrier for electrons between insulators was no better than predicting none.", "caveats": ["By our own rule, a cell is partly crystallised if its cations' strongest Bragg peak is over half a perfect crystal's. Glassy ones have 0.15 to 0.4 of it, and some lie between.", "The hybrid's gaps of these glasses can miss those of real films by about 2 eV either way. Silica's is 9.9 eV against a measured 8.9 (Afanas'ev and Stesmans, 2000), and MgO's barriers on GaN are 2.3 eV for holes and 0.1 for electrons, against a measured 1.2 and 2.8 (Supardan and colleagues, 2019)."], "quench_ps": 13.8, "partly_crystallised": false, "strongest_bragg_peak_of_the_cations": 0.319, "barriers_ev": {"electrons": 1.791, "holes": 1.192}, "r2scan_gap_at_one_k_point_ev": 2.321, "largest_force_left_ev_angstrom": 0.114, "structure_from_learned_potential": {"lattice_angstrom": [[9.567, 5.524, 0.0], [-9.567, 5.524, 0.0], [0.0, 0.0, 44.789]], "sites_fractional": [["Ga", 0.9977, 0.4989, 0.6257], ["Ga", 0.1605, 0.8287, 0.6274], ["Ga", 0.9969, 0.998, 0.6247], ["Ga", 0.1646, 0.3323, 0.6242], ["Ga", 0.3293, 0.6655, 0.6237], ["Ga", 0.3293, 0.1637, 0.6278], ["Ga", 0.4972, 0.4988, 0.6259], ["Ga", 0.6649, 0.831, 0.6237], ["Ga", 0.4959, 0.9985, 0.6282], ["Ga", 0.6624, 0.3292, 0.6271], ["Ga", 0.835, 0.6641, 0.6269], ["Ga", 0.8299, 0.1636, 0.6241], ["N", 0.1618, 0.665, 0.6114], ["N", 0.3277, 0.9965, 0.6132], ["N", 0.1652, 0.165, 0.612], ["N", 0.3334, 0.5002, 0.6108], ["N", 0.4976, 0.8336, 0.612], ["N", 0.4964, 0.3304, 0.613], ["N", 0.6672, 0.6634, 0.6122], ["N", 0.8311, 0.9982, 0.6104], ["N", 0.6615, 0.1635, 0.6123], ["N", 0.8296, 0.4944, 0.6121], ["N", 0.9977, 0.831, 0.6119], ["N", 0.9966, 0.3322, 0.6115], ["Ga", 0.1656, 0.6668, 0.568], ["Ga", 0.3325, 0.9995, 0.5692], ["Ga", 0.1671, 0.1663, 0.5683], ["Ga", 0.3339, 0.5002, 0.5677], ["Ga", 0.4998, 0.8342, 0.5682], ["Ga", 0.4995, 0.3326, 0.5689], ["Ga", 0.6671, 0.6659, 0.5684], ["Ga", 0.8335, 1.0, 0.5675], ["Ga", 0.6654, 0.1661, 0.5686], ["Ga", 0.8327, 0.499, 0.5685], ["Ga", 0.9999, 0.8327, 0.5684], ["Ga", 0.9996, 0.3336, 0.5679], ["N", 0.0, 0.5, 0.5542], ["N", 0.1667, 0.8333, 0.5542], ["N", 0.0, 0.0, 0.5542], ["N", 0.1667, 0.3333, 0.5542], ["N", 0.3333, 0.6667, 0.5542], ["N", 0.3333, 0.1667, 0.5542], ["N", 0.5, 0.5, 0.5542], ["N", 0.6667, 0.8333, 0.5542], ["N", 0.5, 0.0, 0.5542], ["N", 0.6667, 0.3333, 0.5542], ["N", 0.8333, 0.6667, 0.5542], ["N", 0.8333, 0.1667, 0.5542], ["Ga", 0.0, 0.5, 0.5105], ["Ga", 0.1667, 0.8333, 0.5105], ["Ga", 0.0, 0.0, 0.5105], ["Ga", 0.1667, 0.3333, 0.5105], ["Ga", 0.3333, 0.6667, 0.5105], ["Ga", 0.3333, 0.1667, 0.5105], ["Ga", 0.5, 0.5, 0.5105], ["Ga", 0.6667, 0.8333, 0.5105], ["Ga", 0.5, 0.0, 0.5105], ["Ga", 0.6667, 0.3333, 0.5105], ["Ga", 0.8333, 0.6667, 0.5105], ["Ga", 0.8333, 0.1667, 0.5105], ["N", 0.1667, 0.6667, 0.4962], ["N", 0.3333, 1.0, 0.4962], ["N", 0.1667, 0.1667, 0.4962], ["N", 0.3333, 0.5, 0.4962], ["N", 0.5, 0.8333, 0.4962], ["N", 0.5, 0.3333, 0.4962], ["N", 0.6667, 0.6667, 0.4962], ["N", 0.8333, 1.0, 0.4962], ["N", 0.6667, 0.1667, 0.4962], ["N", 0.8333, 0.5, 0.4962], ["N", 0.0, 0.8333, 0.4962], ["N", 1.0, 0.3333, 0.4962], ["Ga", 0.1667, 0.6667, 0.4525], ["Ga", 0.3333, 1.0, 0.4525], ["Ga", 0.1667, 0.1667, 0.4525], ["Ga", 0.3333, 0.5, 0.4525], ["Ga", 0.5, 0.8333, 0.4525], ["Ga", 0.5, 0.3333, 0.4525], ["Ga", 0.6667, 0.6667, 0.4525], ["Ga", 0.8333, 1.0, 0.4525], ["Ga", 0.6667, 0.1667, 0.4525], ["Ga", 0.8333, 0.5, 0.4525], ["Ga", 0.0, 0.8333, 0.4525], ["Ga", 1.0, 0.3333, 0.4525], ["N", 0.0, 0.5, 0.4382], ["N", 0.1667, 0.8333, 0.4382], ["N", 0.0, 0.0, 0.4382], ["N", 0.1667, 0.3333, 0.4382], ["N", 0.3333, 0.6667, 0.4382], ["N", 0.3333, 0.1667, 0.4382], ["N", 0.5, 0.5, 0.4382], ["N", 0.6667, 0.8333, 0.4382], ["N", 0.5, 0.0, 0.4382], ["N", 0.6667, 0.3333, 0.4382], ["N", 0.8333, 0.6667, 0.4382], ["N", 0.8333, 0.1667, 0.4382], ["Ga", 0.0, 0.5, 0.3945], ["Ga", 0.1667, 0.8333, 0.3945], ["Ga", 0.0, 0.0, 0.3945], ["Ga", 0.1667, 0.3333, 0.3945], ["Ga", 0.3333, 0.6667, 0.3945], ["Ga", 0.3333, 0.1667, 0.3945], ["Ga", 0.5, 0.5, 0.3945], ["Ga", 0.6667, 0.8333, 0.3945], ["Ga", 0.5, 0.0, 0.3945], ["Ga", 0.6667, 0.3333, 0.3945], ["Ga", 0.8333, 0.6667, 0.3945], ["Ga", 0.8333, 0.1667, 0.3945], ["N", 0.1667, 0.6667, 0.3802], ["N", 0.3333, 1.0, 0.3802], ["N", 0.1667, 0.1667, 0.3802], ["N", 0.3333, 0.5, 0.3802], ["N", 0.5, 0.8333, 0.3802], ["N", 0.5, 0.3333, 0.3802], ["N", 0.6667, 0.6667, 0.3802], ["N", 0.8333, 1.0, 0.3802], ["N", 0.6667, 0.1667, 0.3802], ["N", 0.8333, 0.5, 0.3802], ["N", 0.0, 0.8333, 0.3802], ["N", 1.0, 0.3333, 0.3802], ["H", 0.3333, 1.0, 0.3574], ["H", 0.1667, 0.1667, 0.3574], ["H", 0.3333, 0.5, 0.3574], ["H", 0.5, 0.8333, 0.3574], ["H", 0.6667, 0.6667, 0.3574], ["H", 0.6667, 0.1667, 0.3574], ["H", 0.8333, 0.5, 0.3574], ["H", 0.0, 0.8333, 0.3574], ["H", 1.0, 0.3333, 0.3574], ["Ga", 0.0023, 0.5047, 0.0017], ["Ga", 0.1694, 0.838, 0.9991], ["Ga", 0.006, 0.0034, 0.0008], ["Ga", 0.1674, 0.3357, 0.0003], ["Ga", 0.339, 0.6717, 0.0016], ["Ga", 0.3365, 0.1713, 0.0013], ["Ga", 0.4998, 0.5022, 0.0019], ["Ga", 0.6724, 0.837, 0.0027], ["Ga", 0.5032, 0.0058, 0.002], ["Ga", 0.6716, 0.3391, 0.9982], ["Ga", 0.8321, 0.6699, 0.9995], ["Ga", 0.8346, 0.1694, 0.9979], ["N", 0.1721, 0.6737, 0.0143], ["N", 0.3345, 0.0032, 0.0147], ["N", 0.1697, 0.1707, 0.0149], ["N", 0.3342, 0.5035, 0.0152], ["N", 0.5054, 0.8384, 0.0151], ["N", 0.5041, 0.3366, 0.0142], ["N", 0.6679, 0.6688, 0.0152], ["N", 0.8383, 0.0033, 0.0144], ["N", 0.6706, 0.1729, 0.014], ["N", 0.8343, 0.5051, 0.0141], ["N", 0.0006, 0.8331, 0.0138], ["N", 0.0, 0.3354, 0.0141], ["Ga", 0.1674, 0.668, 0.0581], ["Ga", 0.3331, 0.0001, 0.0582], ["Ga", 0.1672, 0.1675, 0.0583], ["Ga", 0.3331, 0.5001, 0.0585], ["Ga", 0.5006, 0.8339, 0.0587], ["Ga", 0.5011, 0.3334, 0.0579], ["Ga", 0.6673, 0.6668, 0.0586], ["Ga", 0.8346, 0.0013, 0.058], ["Ga", 0.6682, 0.1683, 0.0576], ["Ga", 0.8328, 0.5003, 0.0578], ["Ga", 1.0, 0.8328, 0.0577], ["Ga", 0.9998, 0.333, 0.0577], ["N", 0.0, 0.5, 0.0723], ["N", 0.1667, 0.8333, 0.0723], ["N", 0.0, 0.0, 0.0723], ["N", 0.1667, 0.3333, 0.0723], ["N", 0.3333, 0.6667, 0.0723], ["N", 0.3333, 0.1667, 0.0723], ["N", 0.5, 0.5, 0.0723], ["N", 0.6667, 0.8333, 0.0723], ["N", 0.5, 0.0, 0.0723], ["N", 0.6667, 0.3333, 0.0723], ["N", 0.8333, 0.6667, 0.0723], ["N", 0.8333, 0.1667, 0.0723], ["Ga", 0.0, 0.5, 0.116], ["Ga", 0.1667, 0.8333, 0.116], ["Ga", 0.0, 0.0, 0.116], ["Ga", 0.1667, 0.3333, 0.116], ["Ga", 0.3333, 0.6667, 0.116], ["Ga", 0.3333, 0.1667, 0.116], ["Ga", 0.5, 0.5, 0.116], ["Ga", 0.6667, 0.8333, 0.116], ["Ga", 0.5, 0.0, 0.116], ["Ga", 0.6667, 0.3333, 0.116], ["Ga", 0.8333, 0.6667, 0.116], ["Ga", 0.8333, 0.1667, 0.116], ["N", 0.1667, 0.6667, 0.1303], ["N", 0.3333, 1.0, 0.1303], ["N", 0.1667, 0.1667, 0.1303], ["N", 0.3333, 0.5, 0.1303], ["N", 0.5, 0.8333, 0.1303], ["N", 0.5, 0.3333, 0.1303], ["N", 0.6667, 0.6667, 0.1303], ["N", 0.8333, 1.0, 0.1303], ["N", 0.6667, 0.1667, 0.1303], ["N", 0.8333, 0.5, 0.1303], ["N", 0.0, 0.8333, 0.1303], ["N", 1.0, 0.3333, 0.1303], ["Ga", 0.1667, 0.6667, 0.174], ["Ga", 0.3333, 1.0, 0.174], ["Ga", 0.1667, 0.1667, 0.174], ["Ga", 0.3333, 0.5, 0.174], ["Ga", 0.5, 0.8333, 0.174], ["Ga", 0.5, 0.3333, 0.174], ["Ga", 0.6667, 0.6667, 0.174], ["Ga", 0.8333, 1.0, 0.174], ["Ga", 0.6667, 0.1667, 0.174], ["Ga", 0.8333, 0.5, 0.174], ["Ga", 0.0, 0.8333, 0.174], ["Ga", 1.0, 0.3333, 0.174], ["N", 0.0, 0.5, 0.1883], ["N", 0.1667, 0.8333, 0.1883], ["N", 0.0, 0.0, 0.1883], ["N", 0.1667, 0.3333, 0.1883], ["N", 0.3333, 0.6667, 0.1883], ["N", 0.3333, 0.1667, 0.1883], ["N", 0.5, 0.5, 0.1883], ["N", 0.6667, 0.8333, 0.1883], ["N", 0.5, 0.0, 0.1883], ["N", 0.6667, 0.3333, 0.1883], ["N", 0.8333, 0.6667, 0.1883], ["N", 0.8333, 0.1667, 0.1883], ["Ga", 0.0, 0.5, 0.2319], ["Ga", 0.1667, 0.8333, 0.2319], ["Ga", 0.0, 0.0, 0.2319], ["Ga", 0.1667, 0.3333, 0.2319], ["Ga", 0.3333, 0.6667, 0.2319], ["Ga", 0.3333, 0.1667, 0.2319], ["Ga", 0.5, 0.5, 0.2319], ["Ga", 0.6667, 0.8333, 0.2319], ["Ga", 0.5, 0.0, 0.2319], ["Ga", 0.6667, 0.3333, 0.2319], ["Ga", 0.8333, 0.6667, 0.2319], ["Ga", 0.8333, 0.1667, 0.2319], ["N", 0.1667, 0.6667, 0.2462], ["N", 0.3333, 1.0, 0.2462], ["N", 0.1667, 0.1667, 0.2462], ["N", 0.3333, 0.5, 0.2462], ["N", 0.5, 0.8333, 0.2462], ["N", 0.5, 0.3333, 0.2462], ["N", 0.6667, 0.6667, 0.2462], ["N", 0.8333, 1.0, 0.2462], ["N", 0.6667, 0.1667, 0.2462], ["N", 0.8333, 0.5, 0.2462], ["N", 0.0, 0.8333, 0.2462], ["N", 1.0, 0.3333, 0.2462], ["H", 0.3333, 1.0, 0.269], ["H", 0.1667, 0.1667, 0.269], ["H", 0.3333, 0.5, 0.269], ["H", 0.5, 0.8333, 0.269], ["H", 0.6667, 0.6667, 0.269], ["H", 0.6667, 0.1667, 0.269], ["H", 0.8333, 0.5, 0.269], ["H", 0.0, 0.8333, 0.269], ["H", 1.0, 0.3333, 0.269], ["O", 0.1354, 0.8068, 0.6691], ["Lu", 0.4826, 0.1582, 0.6994], ["O", 0.6619, 0.8225, 0.9588], ["O", 0.6529, 0.1828, 0.8952], ["O", 0.7283, 0.7015, 0.782], ["O", 0.5539, 0.8742, 0.9102], ["O", 0.7913, 0.0022, 0.7731], ["O", 0.4708, 0.6175, 0.8019], ["O", 0.8153, 0.9885, 0.7171], ["O", 0.119, 0.6883, 0.846], ["O", 0.2982, 0.5225, 0.7103], ["O", 0.6899, 0.1152, 0.8342], ["O", 0.4762, 0.297, 0.9027], ["Lu", 0.0963, 0.3402, 0.8756], ["Lu", 0.6788, 0.0222, 0.8767], ["Lu", 0.9938, 0.0067, 0.8706], ["O", 0.8251, 0.1445, 0.6653], ["O", 0.9741, 0.9898, 0.6658], ["Lu", 0.1595, 0.5037, 0.7477], ["O", 0.9698, 0.7773, 0.7176], ["O", 0.1891, 0.3569, 0.9599], ["Lu", 0.3556, 0.3563, 0.9319], ["O", 0.171, 0.8886, 0.7969], ["O", 0.0276, 0.0077, 0.9597], ["Lu", 0.3174, 0.8259, 0.6957], ["Lu", 0.9934, 0.5143, 0.8127], ["Lu", 0.6689, 0.5054, 0.6936], ["Lu", 0.3175, 0.1511, 0.8733], ["O", 0.8487, 0.6374, 0.667], ["O", 0.6823, 0.3471, 0.9568], ["O", 0.9016, 0.606, 0.7807], ["Al", 0.2135, 0.8279, 0.9226], ["Al", 0.5328, 0.0357, 0.8138], ["O", 0.8354, 0.4872, 0.7169], ["Al", 0.4861, 0.262, 0.803], ["O", 0.1733, 0.356, 0.6644], ["O", 0.2833, 0.5465, 0.8485], ["Lu", 0.8375, 0.3087, 0.6937], ["O", 0.4989, 0.5067, 0.6676], ["Al", 0.8242, 0.9932, 0.6781], ["O", 0.5887, 0.6284, 0.9053], ["Lu", 0.6717, 0.3471, 0.8677], ["O", 0.3375, 0.1744, 0.9593], ["Al", 0.7401, 0.6756, 0.881], ["O", 0.0698, 0.2123, 0.7879], ["O", 0.4985, 0.3478, 0.7211], ["Lu", 0.6847, 0.8207, 0.8136], ["Lu", 0.6211, 0.9922, 0.7488], ["O", 0.8965, 0.9928, 0.8289], ["Lu", 0.1123, 0.0495, 0.8025], ["O", 0.7945, 0.4647, 0.8298], ["Lu", 0.4304, 0.6703, 0.8851], ["Lu", 0.8232, 0.8211, 0.7432], ["O", 0.3191, 0.2325, 0.7979], ["Lu", 0.7445, 0.3715, 0.7594], ["O", 0.0424, 0.7253, 0.9079], ["O", 0.6741, 0.8414, 0.6651], ["O", 0.3053, 0.0037, 0.9115], ["O", 0.7992, 0.6625, 0.9574], ["Al", 0.6468, 0.6599, 0.9434], ["O", 0.1472, 0.9669, 0.8508], ["O", 0.5551, 0.163, 0.7863], ["O", 0.3186, 0.1631, 0.6697], ["Lu", 0.5093, 0.5297, 0.7633], ["Al", 0.5152, 0.8491, 0.9476], ["O", 0.1825, 0.6373, 0.785], ["Al", 0.1679, 0.4949, 0.6824], ["O", 0.629, 0.6464, 0.7231], ["O", 0.8308, 0.1443, 0.9581], ["O", 0.905, 0.3454, 0.7774], ["O", 0.6579, 0.32, 0.6692], ["O", 0.2781, 0.4597, 0.9047], ["Lu", 0.3132, 0.3347, 0.6965], ["O", 0.2629, 0.7134, 0.9042], ["O", 0.1811, 0.2258, 0.8517], ["Lu", 0.3629, 0.7191, 0.8166], ["O", 0.1568, 0.1264, 0.9095], ["Lu", 0.5052, 0.6895, 0.6923], ["O", 0.0129, 0.5017, 0.6688], ["O", 0.1791, 0.8743, 0.9581], ["O", 0.1294, 0.6562, 0.7189], ["O", 0.5048, 0.9923, 0.9608], ["Lu", 0.0887, 0.7731, 0.7582], ["Al", 0.2029, 0.864, 0.8334], ["Lu", 0.9984, 0.1535, 0.7435], ["O", 0.9029, 0.1268, 0.8895], ["O", 0.2985, 0.978, 0.7206], ["Al", 0.0964, 0.6368, 0.8836], ["O", 0.015, 0.53, 0.9611], ["Al", 0.7596, 0.5847, 0.8078], ["O", 0.0239, 0.9581, 0.7603], ["Lu", 0.1748, 0.5192, 0.9379], ["O", 0.3117, 0.6597, 0.6651], ["O", 0.7673, 0.5376, 0.8919], ["Lu", 0.8602, 0.5318, 0.9331], ["Lu", 0.5285, 0.167, 0.9322], ["O", 0.6715, 0.1897, 0.7267], ["O", 0.3598, 0.6948, 0.9595], ["O", 0.4817, 0.8261, 0.7222], ["Lu", 0.1259, 0.9819, 0.6966], ["O", 0.2891, 0.4358, 0.765], ["O", 0.3827, 0.9289, 0.8357], ["Lu", 0.249, 0.3798, 0.8123], ["O", 0.5296, 0.8998, 0.7916], ["O", 0.49, 0.2402, 0.8415], ["Al", 0.9862, 0.6494, 0.6928], ["O", 0.1558, 0.1634, 0.7176], ["Lu", 0.8799, 0.1724, 0.8086], ["Al", 0.186, 0.0367, 0.9405], ["O", 0.5572, 0.8155, 0.8509], ["O", 0.0191, 0.3398, 0.7178], ["O", 0.0174, 0.4665, 0.8979], ["O", 0.8391, 0.8465, 0.8969], ["O", 0.6087, 0.4308, 0.7876], ["O", 0.0234, 0.3546, 0.833], ["Lu", 0.8733, 0.0173, 0.9335], ["O", 0.5059, 0.5159, 0.9607], ["O", 0.4723, 0.9975, 0.6689], ["O", 0.7347, 0.6748, 0.8408]]}, "structure_after_r2scan": {"lattice_angstrom": [[9.567, 5.524, 0.0], [-9.567, 5.524, 0.0], [0.0, 0.0, 44.789]], "sites_fractional": [["Ga", 0.9964, 0.4988, 0.6257], ["Ga", 0.1594, 0.8289, 0.6276], ["Ga", 0.9962, 0.9974, 0.6248], ["Ga", 0.1634, 0.3325, 0.6245], ["Ga", 0.3293, 0.6666, 0.6235], ["Ga", 0.328, 0.164, 0.6283], ["Ga", 0.4961, 0.4989, 0.6263], ["Ga", 0.664, 0.831, 0.6237], ["Ga", 0.4946, 0.9989, 0.6282], ["Ga", 0.6614, 0.3293, 0.6272], ["Ga", 0.8339, 0.6637, 0.6267], ["Ga", 0.8289, 0.1633, 0.624], ["N", 0.1609, 0.6653, 0.6114], ["N", 0.3263, 0.9969, 0.6131], ["N", 0.164, 0.1654, 0.6121], ["N", 0.3324, 0.5006, 0.6109], ["N", 0.4973, 0.8343, 0.6118], ["N", 0.4953, 0.3305, 0.613], ["N", 0.6662, 0.6635, 0.6122], ["N", 0.8306, 0.998, 0.6104], ["N", 0.6607, 0.1635, 0.6123], ["N", 0.8289, 0.4943, 0.612], ["N", 0.9968, 0.8309, 0.6118], ["N", 0.9957, 0.3324, 0.6114], ["Ga", 0.1654, 0.6669, 0.5682], ["Ga", 0.3322, 0.9996, 0.5694], ["Ga", 0.1671, 0.1665, 0.5686], ["Ga", 0.3339, 0.5002, 0.5679], ["Ga", 0.4998, 0.8345, 0.5683], ["Ga", 0.4992, 0.3326, 0.5691], ["Ga", 0.667, 0.6658, 0.5686], ["Ga", 0.8334, 0.9999, 0.5675], ["Ga", 0.6651, 0.1662, 0.5687], ["Ga", 0.8325, 0.4989, 0.5686], ["Ga", 0.9998, 0.8327, 0.5685], ["Ga", 0.9996, 0.3337, 0.5681], ["N", 0.0, 0.5, 0.5542], ["N", 0.1667, 0.8333, 0.5542], ["N", 0.0, 0.0, 0.5542], ["N", 0.1667, 0.3333, 0.5542], ["N", 0.3333, 0.6667, 0.5542], ["N", 0.3333, 0.1667, 0.5542], ["N", 0.5, 0.5, 0.5542], ["N", 0.6667, 0.8333, 0.5542], ["N", 0.5, 0.0, 0.5542], ["N", 0.6667, 0.3333, 0.5542], ["N", 0.8333, 0.6667, 0.5542], ["N", 0.8333, 0.1667, 0.5542], ["Ga", 0.0, 0.5, 0.5105], ["Ga", 0.1667, 0.8333, 0.5105], ["Ga", 0.0, 0.0, 0.5105], ["Ga", 0.1667, 0.3333, 0.5105], ["Ga", 0.3333, 0.6667, 0.5105], ["Ga", 0.3333, 0.1667, 0.5105], ["Ga", 0.5, 0.5, 0.5105], ["Ga", 0.6667, 0.8333, 0.5105], ["Ga", 0.5, 0.0, 0.5105], ["Ga", 0.6667, 0.3333, 0.5105], ["Ga", 0.8333, 0.6667, 0.5105], ["Ga", 0.8333, 0.1667, 0.5105], ["N", 0.1667, 0.6667, 0.4962], ["N", 0.3333, 1.0, 0.4962], ["N", 0.1667, 0.1667, 0.4962], ["N", 0.3333, 0.5, 0.4962], ["N", 0.5, 0.8333, 0.4962], ["N", 0.5, 0.3333, 0.4962], ["N", 0.6667, 0.6667, 0.4962], ["N", 0.8333, 1.0, 0.4962], ["N", 0.6667, 0.1667, 0.4962], ["N", 0.8333, 0.5, 0.4962], ["N", 0.0, 0.8333, 0.4962], ["N", 1.0, 0.3333, 0.4962], ["Ga", 0.1667, 0.6667, 0.4525], ["Ga", 0.3333, 1.0, 0.4525], ["Ga", 0.1667, 0.1667, 0.4525], ["Ga", 0.3333, 0.5, 0.4525], ["Ga", 0.5, 0.8333, 0.4525], ["Ga", 0.5, 0.3333, 0.4525], ["Ga", 0.6667, 0.6667, 0.4525], ["Ga", 0.8333, 1.0, 0.4525], ["Ga", 0.6667, 0.1667, 0.4525], ["Ga", 0.8333, 0.5, 0.4525], ["Ga", 0.0, 0.8333, 0.4525], ["Ga", 1.0, 0.3333, 0.4525], ["N", 0.0, 0.5, 0.4382], ["N", 0.1667, 0.8333, 0.4382], ["N", 0.0, 0.0, 0.4382], ["N", 0.1667, 0.3333, 0.4382], ["N", 0.3333, 0.6667, 0.4382], ["N", 0.3333, 0.1667, 0.4382], ["N", 0.5, 0.5, 0.4382], ["N", 0.6667, 0.8333, 0.4382], ["N", 0.5, 0.0, 0.4382], ["N", 0.6667, 0.3333, 0.4382], ["N", 0.8333, 0.6667, 0.4382], ["N", 0.8333, 0.1667, 0.4382], ["Ga", 0.0, 0.5, 0.3945], ["Ga", 0.1667, 0.8333, 0.3945], ["Ga", 0.0, 0.0, 0.3945], ["Ga", 0.1667, 0.3333, 0.3945], ["Ga", 0.3333, 0.6667, 0.3945], ["Ga", 0.3333, 0.1667, 0.3945], ["Ga", 0.5, 0.5, 0.3945], ["Ga", 0.6667, 0.8333, 0.3945], ["Ga", 0.5, 0.0, 0.3945], ["Ga", 0.6667, 0.3333, 0.3945], ["Ga", 0.8333, 0.6667, 0.3945], ["Ga", 0.8333, 0.1667, 0.3945], ["N", 0.1667, 0.6667, 0.3802], ["N", 0.3333, 1.0, 0.3802], ["N", 0.1667, 0.1667, 0.3802], ["N", 0.3333, 0.5, 0.3802], ["N", 0.5, 0.8333, 0.3802], ["N", 0.5, 0.3333, 0.3802], ["N", 0.6667, 0.6667, 0.3802], ["N", 0.8333, 1.0, 0.3802], ["N", 0.6667, 0.1667, 0.3802], ["N", 0.8333, 0.5, 0.3802], ["N", 0.0, 0.8333, 0.3802], ["N", 1.0, 0.3333, 0.3802], ["H", 0.3333, 1.0, 0.3574], ["H", 0.1667, 0.1667, 0.3574], ["H", 0.3333, 0.5, 0.3574], ["H", 0.5, 0.8333, 0.3574], ["H", 0.6667, 0.6667, 0.3574], ["H", 0.6667, 0.1667, 0.3574], ["H", 0.8333, 0.5, 0.3574], ["H", 0.0, 0.8333, 0.3574], ["H", 1.0, 0.3333, 0.3574], ["Ga", 0.0033, 0.5033, 0.0019], ["Ga", 0.1706, 0.8361, 0.9992], ["Ga", 0.0071, 0.0013, 0.0016], ["Ga", 0.1688, 0.3344, 0.0004], ["Ga", 0.3399, 0.6707, 0.0015], ["Ga", 0.3375, 0.1701, 0.0011], ["Ga", 0.5011, 0.5015, 0.0019], ["Ga", 0.6737, 0.8358, 0.0023], ["Ga", 0.5045, 0.0043, 0.002], ["Ga", 0.6723, 0.3371, 0.9981], ["Ga", 0.8334, 0.6682, 0.9994], ["Ga", 0.8367, 0.1675, 0.9978], ["N", 0.1733, 0.6724, 0.0145], ["N", 0.336, 0.0024, 0.0147], ["N", 0.1714, 0.1698, 0.0152], ["N", 0.3356, 0.5029, 0.0153], ["N", 0.5069, 0.8372, 0.0151], ["N", 0.5051, 0.3357, 0.0142], ["N", 0.6694, 0.6681, 0.0152], ["N", 0.8393, 0.0015, 0.0145], ["N", 0.6723, 0.1714, 0.014], ["N", 0.835, 0.5034, 0.0141], ["N", 0.0019, 0.8307, 0.0142], ["N", 0.0014, 0.3342, 0.0142], ["Ga", 0.1676, 0.668, 0.058], ["Ga", 0.3332, 0.0001, 0.058], ["Ga", 0.1675, 0.1675, 0.0583], ["Ga", 0.3332, 0.5001, 0.0584], ["Ga", 0.5008, 0.8338, 0.0585], ["Ga", 0.5012, 0.3334, 0.0578], ["Ga", 0.6674, 0.6668, 0.0584], ["Ga", 0.8344, 0.001, 0.058], ["Ga", 0.6684, 0.1682, 0.0574], ["Ga", 0.8328, 0.5003, 0.0576], ["Ga", 1.0, 0.8323, 0.0577], ["Ga", 0.9998, 0.3327, 0.0576], ["N", 0.0, 0.5, 0.0723], ["N", 0.1667, 0.8333, 0.0723], ["N", 0.0, 0.0, 0.0723], ["N", 0.1667, 0.3333, 0.0723], ["N", 0.3333, 0.6667, 0.0723], ["N", 0.3333, 0.1667, 0.0723], ["N", 0.5, 0.5, 0.0723], ["N", 0.6667, 0.8333, 0.0723], ["N", 0.5, 0.0, 0.0723], ["N", 0.6667, 0.3333, 0.0723], ["N", 0.8333, 0.6667, 0.0723], ["N", 0.8333, 0.1667, 0.0723], ["Ga", 0.0, 0.5, 0.116], ["Ga", 0.1667, 0.8333, 0.116], ["Ga", 0.0, 0.0, 0.116], ["Ga", 0.1667, 0.3333, 0.116], ["Ga", 0.3333, 0.6667, 0.116], ["Ga", 0.3333, 0.1667, 0.116], ["Ga", 0.5, 0.5, 0.116], ["Ga", 0.6667, 0.8333, 0.116], ["Ga", 0.5, 0.0, 0.116], ["Ga", 0.6667, 0.3333, 0.116], ["Ga", 0.8333, 0.6667, 0.116], ["Ga", 0.8333, 0.1667, 0.116], ["N", 0.1667, 0.6667, 0.1303], ["N", 0.3333, 1.0, 0.1303], ["N", 0.1667, 0.1667, 0.1303], ["N", 0.3333, 0.5, 0.1303], ["N", 0.5, 0.8333, 0.1303], ["N", 0.5, 0.3333, 0.1303], ["N", 0.6667, 0.6667, 0.1303], ["N", 0.8333, 1.0, 0.1303], ["N", 0.6667, 0.1667, 0.1303], ["N", 0.8333, 0.5, 0.1303], ["N", 0.0, 0.8333, 0.1303], ["N", 1.0, 0.3333, 0.1303], ["Ga", 0.1667, 0.6667, 0.174], ["Ga", 0.3333, 1.0, 0.174], ["Ga", 0.1667, 0.1667, 0.174], ["Ga", 0.3333, 0.5, 0.174], ["Ga", 0.5, 0.8333, 0.174], ["Ga", 0.5, 0.3333, 0.174], ["Ga", 0.6667, 0.6667, 0.174], ["Ga", 0.8333, 1.0, 0.174], ["Ga", 0.6667, 0.1667, 0.174], ["Ga", 0.8333, 0.5, 0.174], ["Ga", 0.0, 0.8333, 0.174], ["Ga", 1.0, 0.3333, 0.174], ["N", 0.0, 0.5, 0.1883], ["N", 0.1667, 0.8333, 0.1883], ["N", 0.0, 0.0, 0.1883], ["N", 0.1667, 0.3333, 0.1883], ["N", 0.3333, 0.6667, 0.1883], ["N", 0.3333, 0.1667, 0.1883], ["N", 0.5, 0.5, 0.1883], ["N", 0.6667, 0.8333, 0.1883], ["N", 0.5, 0.0, 0.1883], ["N", 0.6667, 0.3333, 0.1883], ["N", 0.8333, 0.6667, 0.1883], ["N", 0.8333, 0.1667, 0.1883], ["Ga", 0.0, 0.5, 0.2319], ["Ga", 0.1667, 0.8333, 0.2319], ["Ga", 0.0, 0.0, 0.2319], ["Ga", 0.1667, 0.3333, 0.2319], ["Ga", 0.3333, 0.6667, 0.2319], ["Ga", 0.3333, 0.1667, 0.2319], ["Ga", 0.5, 0.5, 0.2319], ["Ga", 0.6667, 0.8333, 0.2319], ["Ga", 0.5, 0.0, 0.2319], ["Ga", 0.6667, 0.3333, 0.2319], ["Ga", 0.8333, 0.6667, 0.2319], ["Ga", 0.8333, 0.1667, 0.2319], ["N", 0.1667, 0.6667, 0.2462], ["N", 0.3333, 1.0, 0.2462], ["N", 0.1667, 0.1667, 0.2462], ["N", 0.3333, 0.5, 0.2462], ["N", 0.5, 0.8333, 0.2462], ["N", 0.5, 0.3333, 0.2462], ["N", 0.6667, 0.6667, 0.2462], ["N", 0.8333, 1.0, 0.2462], ["N", 0.6667, 0.1667, 0.2462], ["N", 0.8333, 0.5, 0.2462], ["N", 0.0, 0.8333, 0.2462], ["N", 1.0, 0.3333, 0.2462], ["H", 0.3333, 1.0, 0.269], ["H", 0.1667, 0.1667, 0.269], ["H", 0.3333, 0.5, 0.269], ["H", 0.5, 0.8333, 0.269], ["H", 0.6667, 0.6667, 0.269], ["H", 0.6667, 0.1667, 0.269], ["H", 0.8333, 0.5, 0.269], ["H", 0.0, 0.8333, 0.269], ["H", 1.0, 0.3333, 0.269], ["O", 0.133, 0.8072, 0.6692], ["Lu", 0.4809, 0.1605, 0.6993], ["O", 0.6614, 0.8188, 0.9589], ["O", 0.6532, 0.1773, 0.8955], ["O", 0.7202, 0.6886, 0.7822], ["O", 0.5465, 0.8671, 0.9099], ["O", 0.7837, 0.9913, 0.7726], ["O", 0.4589, 0.5981, 0.8019], ["O", 0.8174, 0.9869, 0.7167], ["O", 0.1097, 0.6771, 0.8463], ["O", 0.2963, 0.5256, 0.7098], ["O", 0.6837, 0.1011, 0.8343], ["O", 0.4744, 0.2916, 0.9019], ["Lu", 0.0972, 0.3376, 0.875], ["Lu", 0.679, 0.0153, 0.8772], ["Lu", 0.9885, 0.9977, 0.8694], ["O", 0.8252, 0.1446, 0.6651], ["O", 0.973, 0.988, 0.6656], ["Lu", 0.1585, 0.5006, 0.7472], ["O", 0.9635, 0.7719, 0.7175], ["O", 0.1915, 0.3543, 0.9601], ["Lu", 0.3597, 0.3557, 0.9317], ["O", 0.1674, 0.8785, 0.797], ["O", 0.0327, 0.0017, 0.9611], ["Lu", 0.3163, 0.8296, 0.6962], ["Lu", 0.9862, 0.5022, 0.8131], ["Lu", 0.6678, 0.5066, 0.694], ["Lu", 0.3122, 0.1449, 0.8727], ["O", 0.846, 0.6351, 0.6666], ["O", 0.681, 0.3417, 0.9568], ["O", 0.8943, 0.5941, 0.7812], ["Al", 0.2123, 0.823, 0.9223], ["Al", 0.5249, 0.0208, 0.8148], ["O", 0.8343, 0.486, 0.7167], ["Al", 0.4816, 0.2472, 0.8025], ["O", 0.172, 0.3602, 0.6646], ["O", 0.2773, 0.5363, 0.8489], ["Lu", 0.8357, 0.3068, 0.6938], ["O", 0.4978, 0.5082, 0.6678], ["Al", 0.824, 0.993, 0.678], ["O", 0.587, 0.6235, 0.9057], ["Lu", 0.6641, 0.3388, 0.8681], ["O", 0.3393, 0.1724, 0.9592], ["Al", 0.7374, 0.6699, 0.8812], ["O", 0.0661, 0.2034, 0.7882], ["O", 0.495, 0.3487, 0.7214], ["Lu", 0.6796, 0.8119, 0.8133], ["Lu", 0.6116, 0.9933, 0.7507], ["O", 0.8936, 0.9818, 0.8278], ["Lu", 0.11, 0.041, 0.8019], ["O", 0.7884, 0.4562, 0.8306], ["Lu", 0.4276, 0.6644, 0.8851], ["Lu", 0.8163, 0.8197, 0.7441], ["O", 0.3177, 0.2249, 0.7974], ["Lu", 0.7447, 0.3686, 0.7591], ["O", 0.04, 0.7203, 0.9085], ["O", 0.6725, 0.8425, 0.6649], ["O", 0.3032, 0.9999, 0.9116], ["O", 0.7995, 0.6574, 0.9575], ["Al", 0.6489, 0.6587, 0.9433], ["O", 0.1442, 0.9585, 0.8507], ["O", 0.5461, 0.1431, 0.7859], ["O", 0.3155, 0.1655, 0.6699], ["Lu", 0.5048, 0.515, 0.7628], ["Al", 0.5164, 0.8462, 0.9474], ["O", 0.1752, 0.6259, 0.7854], ["Al", 0.1715, 0.5038, 0.6814], ["O", 0.6252, 0.644, 0.7234], ["O", 0.8402, 0.1408, 0.9584], ["O", 0.8934, 0.3307, 0.7782], ["O", 0.6561, 0.3205, 0.669], ["O", 0.2777, 0.4542, 0.9051], ["Lu", 0.3085, 0.3349, 0.6975], ["O", 0.2592, 0.7071, 0.904], ["O", 0.1801, 0.2192, 0.8518], ["Lu", 0.3551, 0.7052, 0.8166], ["O", 0.1456, 0.1147, 0.9104], ["Lu", 0.5067, 0.693, 0.6931], ["O", 0.0117, 0.5021, 0.6687], ["O", 0.1835, 0.8707, 0.9583], ["O", 0.1276, 0.6548, 0.7183], ["O", 0.5096, 0.9913, 0.9609], ["Lu", 0.0767, 0.7621, 0.7587], ["Al", 0.1964, 0.8524, 0.8335], ["Lu", 0.9925, 0.1527, 0.7436], ["O", 0.9047, 0.1244, 0.8884], ["O", 0.3002, 0.984, 0.72], ["Al", 0.091, 0.6297, 0.884], ["O", 0.0153, 0.5268, 0.9615], ["Al", 0.7529, 0.5741, 0.8082], ["O", 0.0219, 0.9472, 0.7599], ["Lu", 0.1748, 0.5158, 0.9379], ["O", 0.3143, 0.6658, 0.6648], ["O", 0.7649, 0.5321, 0.8922], ["Lu", 0.8598, 0.525, 0.9328], ["Lu", 0.5269, 0.1617, 0.9318], ["O", 0.6677, 0.1894, 0.7263], ["O", 0.3596, 0.6931, 0.9597], ["O", 0.4817, 0.8309, 0.7222], ["Lu", 0.1199, 0.9792, 0.6982], ["O", 0.2833, 0.4233, 0.7631], ["O", 0.3747, 0.9125, 0.8362], ["Lu", 0.2484, 0.3731, 0.8114], ["O", 0.5231, 0.8857, 0.7924], ["O", 0.4849, 0.2227, 0.841], ["Al", 0.9833, 0.6479, 0.6926], ["O", 0.1485, 0.1625, 0.7175], ["Lu", 0.8748, 0.1624, 0.8088], ["Al", 0.1881, 0.0318, 0.9408], ["O", 0.555, 0.8055, 0.851], ["O", 0.0102, 0.3349, 0.7193], ["O", 0.0149, 0.4609, 0.8989], ["O", 0.8358, 0.8416, 0.897], ["O", 0.6044, 0.417, 0.7879], ["O", 0.0176, 0.3447, 0.8329], ["Lu", 0.8955, 0.0265, 0.9324], ["O", 0.5076, 0.5146, 0.9608], ["O", 0.4697, 0.9989, 0.6686], ["O", 0.7303, 0.6664, 0.841]]}, "definitions": "The barrier for holes is the channel's valence edge less the insulator's, and that for electrons is the insulator's conduction edge less the channel's. By our own rule, the glass's valence edge passes over one filled level for every 20 anions, which in oxides usually puts it 0.2 to 0.7 eV under the highest, and with nitrogen can put it further. Its conduction edge passes over up to as many empty levels that are spread over fewer than ten atoms.", "run_times": ["r²SCAN and HSE06 on the channel's crystal (4 atoms): 11 s on 16 vCPUs (Intel Xeon).", "melt, quench and vibrations of the glass with PET-MAD, 6 runs (100 atoms): 756 to 827 s each on 4 vCPUs (Intel Xeon).", "r²SCAN relaxation of the glass in the DFT code, 6 runs (100 atoms): 204 to 992 s each on 16 vCPUs (AMD EPYC, Intel Xeon).", "levels of the glass in the DFT code, once with HSE06 and twice with dielectric-dependent PBE0, 6 runs (100 atoms): 397 to 577 s each on 16 vCPUs (AMD EPYC).", "melt and quench of the insulator on the channel with PET-MAD, 10 runs (287 atoms): 1,180 to 1,779 s each on 16 vCPUs (AMD EPYC).", "r²SCAN relaxation of the stack in the DFT code, 10 runs (377 atoms): 473 to 991 s each on 16 vCPUs (Intel Xeon)."]}